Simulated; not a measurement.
{"formula": "BaSb2B4O12", "space_group": "C2/c", "property": "infrared spectrum", "method": {"name": "r²SCAN, from the harmonic vibrations at Γ and the Born charges", "program": "dft", "known_error": "In our tests of r²SCAN on 200 measured infrared and Raman lines of 41 crystals, half of the frequencies were within 1.6% and nine in ten within 7%, soft ones worst, but no intensity was compared with a measurement."}, "notes": ["By symmetry, the optical modes are 26Ag + 28Bg, seen in Raman spectra alone; and 28Au + 29Bu, seen in infrared spectra alone.", "Only a few kinds of bond are examined in naming a mode's motion, so it may also stretch others.", "The lines are at their harmonic, transverse frequencies. Stability away from Γ wasn't calculated. Intensities are areas, averaged over directions and for a mole of the formula as it's written. A relative one has the largest as 100, and is null where symmetry forbids the line. Brackets give the direction of the field that is absorbed. Only the main shares of the kinetic energy are given.", "The values leave out spin–orbit coupling.", "The remaining notes are on the crystal's structure and ground state.", "The gap in r²SCAN is typically 20 to 30% too narrow, by our tests."], "structure": {"cell": {"a": 6.982, "b": 11.857, "c": 11.108, "beta": 102.64}, "sites": [["Ba", "4e", 0, 0.5339, 0.25], ["Sb", "4c", 0.25, 0.25, 0], ["Sb", "4e", 0, 0.1924, 0.25], ["B", "8f", 0.1175, 0.0273, 0.8915], ["B", "8f", 0.1482, 0.1719, 0.6203], ["O", "8f", 0.0279, 0.2617, 0.5872], ["O", "8f", 0.0768, 0.0621, 0.6232], ["O", "8f", 0.1531, 0.3186, 0.3423], ["O", "8f", 0.1627, 0.0768, 0.3543], ["O", "8f", 0.1939, 0.1824, 0.1486], ["O", "8f", 0.2255, 0.4049, 0.0624]], "relaxed_in": "r²SCAN", "starting_structure": "a measured one from the Crystallography Open Database"}, "values": {"infrared_active_lines": 57, "strongest_line_cm-1": 1355, "its_intensity_km_per_mol": 2560, "total_intensity_km_per_mol": 16355, "highest_polar_longitudinal_frequency_cm-1": 1463, "lines": [{"frequency_cm-1": 43, "symmetry": "Bu (⊥ b)", "relative_intensity": 1, "raman_active": false, "kinetic_energy": "Ba 73%, Sb 16%"}, {"frequency_cm-1": 59, "symmetry": "Bg", "relative_intensity": null, "raman_active": true, "kinetic_energy": "Ba 95%"}, {"frequency_cm-1": 69, "symmetry": "Bg", "relative_intensity": null, "raman_active": true, "kinetic_energy": "Ba 66%, O 19%"}, {"frequency_cm-1": 78, "symmetry": "Ag", "relative_intensity": null, "raman_active": true, "kinetic_energy": "Ba 70%, O 18%"}, {"frequency_cm-1": 96, "symmetry": "Bu (⊥ b)", "relative_intensity": 1, "raman_active": false, "kinetic_energy": "O 55%, Ba 22%"}, {"frequency_cm-1": 98, "symmetry": "Au (∥ b)", "relative_intensity": 2, "raman_active": false, "kinetic_energy": "Ba 44%, O 29%, Sb 23%"}, {"frequency_cm-1": 102, "symmetry": "Bu (⊥ b)", "relative_intensity": 2, "raman_active": false, "kinetic_energy": "Ba 55%, O 22%, Sb 20%"}, {"frequency_cm-1": 106, "symmetry": "Bg", "relative_intensity": null, "raman_active": true, "kinetic_energy": "O 40%, Sb 32%, Ba 23%"}, {"frequency_cm-1": 106, "symmetry": "Ag", "relative_intensity": null, "raman_active": true, "kinetic_energy": "O 62%, Ba 24%"}, {"frequency_cm-1": 110, "symmetry": "Au (∥ b)", "relative_intensity": 1, "raman_active": false, "kinetic_energy": "O 34%, Ba 33%, Sb 27%"}, {"frequency_cm-1": 116, "symmetry": "Bg", "relative_intensity": null, "raman_active": true, "kinetic_energy": "O 84%"}, {"frequency_cm-1": 141, "symmetry": "Bg", "relative_intensity": null, "raman_active": true, "kinetic_energy": "O 54%, Sb 25%"}, {"frequency_cm-1": 150, "symmetry": "Bu (⊥ b)", "relative_intensity": 1, "raman_active": false, "kinetic_energy": "O 55%, Sb 40%"}, {"frequency_cm-1": 151, "symmetry": "Ag", "relative_intensity": null, "raman_active": true, "kinetic_energy": "O 60%, Sb 19%"}, {"frequency_cm-1": 153, "symmetry": "Au (∥ b)", "relative_intensity": 0, "raman_active": false, "kinetic_energy": "O 54%, Sb 35%"}, {"frequency_cm-1": 168, "symmetry": "Au (∥ b)", "relative_intensity": 0, "raman_active": false, "kinetic_energy": "O 79%"}, {"frequency_cm-1": 171, "symmetry": "Ag", "relative_intensity": null, "raman_active": true, "kinetic_energy": "O 88%", "motion": "bends B₂O₅ groups"}, {"frequency_cm-1": 177, "symmetry": "Bu (⊥ b)", "relative_intensity": 3, "raman_active": false, "kinetic_energy": "O 54%, Sb 33%"}, {"frequency_cm-1": 184, "symmetry": "Bg", "relative_intensity": null, "raman_active": true, "kinetic_energy": "O 85%", "motion": "bends B₂O₅ groups"}, {"frequency_cm-1": 186, "symmetry": "Au (∥ b)", "relative_intensity": 0, "raman_active": false, "kinetic_energy": "O 70%, Sb 20%"}, {"frequency_cm-1": 197, "symmetry": "Ag", "relative_intensity": null, "raman_active": true, "kinetic_energy": "O 81%"}, {"frequency_cm-1": 203, "symmetry": "Bu (⊥ b)", "relative_intensity": 2, "raman_active": false, "kinetic_energy": "O 72%, Sb 16%"}, {"frequency_cm-1": 209, "symmetry": "Bg", "relative_intensity": null, "raman_active": true, "kinetic_energy": "O 86%", "motion": "bends B₂O₅ groups"}, {"frequency_cm-1": 211, "symmetry": "Au (∥ b)", "relative_intensity": 0, "raman_active": false, "kinetic_energy": "O 50%, Sb 43%"}, {"frequency_cm-1": 212, "symmetry": "Bu (⊥ b)", "relative_intensity": 0, "raman_active": false, "kinetic_energy": "O 63%, Sb 35%"}, {"frequency_cm-1": 218, "symmetry": "Bu (⊥ b)", "relative_intensity": 0, "raman_active": false, "kinetic_energy": "O 78%, Sb 17%", "motion": "bends B₂O₅ groups"}, {"frequency_cm-1": 222, "symmetry": "Ag", "relative_intensity": null, "raman_active": true, "kinetic_energy": "O 74%, Sb 19%"}, {"frequency_cm-1": 235, "symmetry": "Au (∥ b)", "relative_intensity": 0, "raman_active": false, "kinetic_energy": "O 62%, Sb 31%"}, {"frequency_cm-1": 235, "symmetry": "Bu (⊥ b)", "relative_intensity": 13, "raman_active": false, "kinetic_energy": "O 66%, Sb 30%"}, {"frequency_cm-1": 239, "symmetry": "Bg", "relative_intensity": null, "raman_active": true, "kinetic_energy": "O 73%, Sb 18%"}, {"frequency_cm-1": 250, "symmetry": "Ag", "relative_intensity": null, "raman_active": true, "kinetic_energy": "O 88%"}, {"frequency_cm-1": 252, "symmetry": "Au (∥ b)", "relative_intensity": 3, "raman_active": false, "kinetic_energy": "O 66%, Sb 30%"}, {"frequency_cm-1": 254, "symmetry": "Bg", "relative_intensity": null, "raman_active": true, "kinetic_energy": "O 85%"}, {"frequency_cm-1": 257, "symmetry": "Au (∥ b)", "relative_intensity": 2, "raman_active": false, "kinetic_energy": "O 76%, Sb 20%", "motion": "bends B₂O₅ groups"}, {"frequency_cm-1": 264, "symmetry": "Bu (⊥ b)", "relative_intensity": 7, "raman_active": false, "kinetic_energy": "O 58%, Sb 36%"}, {"frequency_cm-1": 274, "symmetry": "Bg", "relative_intensity": null, "raman_active": true, "kinetic_energy": "O 58%, Sb 32%"}, {"frequency_cm-1": 278, "symmetry": "Ag", "relative_intensity": null, "raman_active": true, "kinetic_energy": "O 82%"}, {"frequency_cm-1": 292, "symmetry": "Bu (⊥ b)", "relative_intensity": 5, "raman_active": false, "kinetic_energy": "O 55%, Sb 37%"}, {"frequency_cm-1": 304, "symmetry": "Au (∥ b)", "relative_intensity": 4, "raman_active": false, "kinetic_energy": "O 64%, Sb 26%"}, {"frequency_cm-1": 309, "symmetry": "Bu (⊥ b)", "relative_intensity": 8, "raman_active": false, "kinetic_energy": "O 85%"}, {"frequency_cm-1": 312, "symmetry": "Ag", "relative_intensity": null, "raman_active": true, "kinetic_energy": "O 84%"}, {"frequency_cm-1": 319, "symmetry": "Au (∥ b)", "relative_intensity": 7, "raman_active": false, "kinetic_energy": "O 72%, Sb 23%"}, {"frequency_cm-1": 327, "symmetry": "Bg", "relative_intensity": null, "raman_active": true, "kinetic_energy": "O 90%"}, {"frequency_cm-1": 336, "symmetry": "Ag", "relative_intensity": null, "raman_active": true, "kinetic_energy": "O 93%"}, {"frequency_cm-1": 338, "symmetry": "Au (∥ b)", "relative_intensity": 4, "raman_active": false, "kinetic_energy": "O 89%"}, {"frequency_cm-1": 339, "symmetry": "Bg", "relative_intensity": null, "raman_active": true, "kinetic_energy": "O 65%, Sb 26%"}, {"frequency_cm-1": 356, "symmetry": "Bu (⊥ b)", "relative_intensity": 7, "raman_active": false, "kinetic_energy": "O 63%, Sb 32%"}, {"frequency_cm-1": 397, "symmetry": "Bg", "relative_intensity": null, "raman_active": true, "kinetic_energy": "O 85%"}, {"frequency_cm-1": 416, "symmetry": "Ag", "relative_intensity": null, "raman_active": true, "kinetic_energy": "O 90%"}, {"frequency_cm-1": 429, "symmetry": "Ag", "relative_intensity": null, "raman_active": true, "kinetic_energy": "O 93%"}, {"frequency_cm-1": 430, "symmetry": "Bu (⊥ b)", "relative_intensity": 4, "raman_active": false, "kinetic_energy": "O 78%"}, {"frequency_cm-1": 434, "symmetry": "Au (∥ b)", "relative_intensity": 4, "raman_active": false, "kinetic_energy": "O 81%, Sb 17%"}, {"frequency_cm-1": 437, "symmetry": "Bg", "relative_intensity": null, "raman_active": true, "kinetic_energy": "O 91%"}, {"frequency_cm-1": 447, "symmetry": "Au (∥ b)", "relative_intensity": 7, "raman_active": false, "kinetic_energy": "O 82%"}, {"frequency_cm-1": 448, "symmetry": "Bu (⊥ b)", "relative_intensity": 7, "raman_active": false, "kinetic_energy": "O 67%, Sb 32%"}, {"frequency_cm-1": 474, "symmetry": "Bg", "relative_intensity": null, "raman_active": true, "kinetic_energy": "O 91%"}, {"frequency_cm-1": 484, "symmetry": "Ag", "relative_intensity": null, "raman_active": true, "kinetic_energy": "O 97%"}, {"frequency_cm-1": 490, "symmetry": "Bu (⊥ b)", "relative_intensity": 2, "raman_active": false, "kinetic_energy": "O 86%"}, {"frequency_cm-1": 501, "symmetry": "Au (∥ b)", "relative_intensity": 4, "raman_active": false, "kinetic_energy": "O 91%", "motion": "bends B₂O₅ groups"}, {"frequency_cm-1": 508, "symmetry": "Bg", "relative_intensity": null, "raman_active": true, "kinetic_energy": "O 81%, B 18%", "motion": "bends B₂O₅ groups"}, {"frequency_cm-1": 517, "symmetry": "Ag", "relative_intensity": null, "raman_active": true, "kinetic_energy": "O 80%, B 16%", "motion": "bends B₂O₅ groups"}, {"frequency_cm-1": 528, "symmetry": "Bu (⊥ b)", "relative_intensity": 4, "raman_active": false, "kinetic_energy": "O 76%, B 18%", "motion": "bends B₂O₅ groups"}, {"frequency_cm-1": 552, "symmetry": "Au (∥ b)", "relative_intensity": 14, "raman_active": false, "kinetic_energy": "O 71%, B 17%", "motion": "stretches Sb–O"}, {"frequency_cm-1": 588, "symmetry": "Bg", "relative_intensity": null, "raman_active": true, "kinetic_energy": "O 84%", "motion": "bends B₂O₅ groups"}, {"frequency_cm-1": 591, "symmetry": "Ag", "relative_intensity": null, "raman_active": true, "kinetic_energy": "O 80%", "motion": "bends B₂O₅ groups"}, {"frequency_cm-1": 593, "symmetry": "Bu (⊥ b)", "relative_intensity": 2, "raman_active": false, "kinetic_energy": "O 82%", "motion": "bends B₂O₅ groups"}, {"frequency_cm-1": 604, "symmetry": "Au (∥ b)", "relative_intensity": 0, "raman_active": false, "kinetic_energy": "O 78%, B 16%", "motion": "bends B₂O₅ groups"}, {"frequency_cm-1": 636, "symmetry": "Bu (⊥ b)", "relative_intensity": 16, "raman_active": false, "kinetic_energy": "B 75%, O 25%", "motion": "bends B₂O₅ groups"}, {"frequency_cm-1": 644, "symmetry": "Bg", "relative_intensity": null, "raman_active": true, "kinetic_energy": "B 61%, O 39%", "motion": "bends B₂O₅ groups"}, {"frequency_cm-1": 647, "symmetry": "Au (∥ b)", "relative_intensity": 4, "raman_active": false, "kinetic_energy": "B 64%, O 35%", "motion": "bends B₂O₅ groups"}, {"frequency_cm-1": 649, "symmetry": "Ag", "relative_intensity": null, "raman_active": true, "kinetic_energy": "B 65%, O 34%", "motion": "bends B₂O₅ groups"}, {"frequency_cm-1": 651, "symmetry": "Bu (⊥ b)", "relative_intensity": 20, "raman_active": false, "kinetic_energy": "B 55%, O 43%", "motion": "bends B₂O₅ groups"}, {"frequency_cm-1": 681, "symmetry": "Ag", "relative_intensity": null, "raman_active": true, "kinetic_energy": "O 76%, B 23%", "motion": "bends B₂O₅ groups"}, {"frequency_cm-1": 683, "symmetry": "Bg", "relative_intensity": null, "raman_active": true, "kinetic_energy": "O 66%, B 34%", "motion": "bends B₂O₅ groups"}, {"frequency_cm-1": 684, "symmetry": "Au (∥ b)", "relative_intensity": 1, "raman_active": false, "kinetic_energy": "O 62%, B 37%", "motion": "bends B₂O₅ groups"}, {"frequency_cm-1": 685, "symmetry": "Bg", "relative_intensity": null, "raman_active": true, "kinetic_energy": "O 52%, B 48%", "motion": "bends B₂O₅ groups"}, {"frequency_cm-1": 690, "symmetry": "Bu (⊥ b)", "relative_intensity": 0, "raman_active": false, "kinetic_energy": "O 70%, B 28%", "motion": "bends B₂O₅ groups"}, {"frequency_cm-1": 697, "symmetry": "Au (∥ b)", "relative_intensity": 0, "raman_active": false, "kinetic_energy": "O 65%, B 34%", "motion": "bends B₂O₅ groups"}, {"frequency_cm-1": 703, "symmetry": "Ag", "relative_intensity": null, "raman_active": true, "kinetic_energy": "O 52%, B 48%", "motion": "bends B₂O₅ groups"}, {"frequency_cm-1": 715, "symmetry": "Au (∥ b)", "relative_intensity": 4, "raman_active": false, "kinetic_energy": "O 69%, B 29%", "motion": "bends B₂O₅ groups"}, {"frequency_cm-1": 716, "symmetry": "Bu (⊥ b)", "relative_intensity": 12, "raman_active": false, "kinetic_energy": "O 80%, B 17%", "motion": "bends B₂O₅ groups"}, {"frequency_cm-1": 727, "symmetry": "Ag", "relative_intensity": null, "raman_active": true, "kinetic_energy": "O 67%, B 33%", "motion": "bends B₂O₅ groups"}, {"frequency_cm-1": 728, "symmetry": "Bg", "relative_intensity": null, "raman_active": true, "kinetic_energy": "O 73%, B 25%", "motion": "bends B₂O₅ groups"}, {"frequency_cm-1": 772, "symmetry": "Ag", "relative_intensity": null, "raman_active": true, "kinetic_energy": "O 93%", "motion": "stretches Sb–O"}, {"frequency_cm-1": 779, "symmetry": "Bu (⊥ b)", "relative_intensity": 36, "raman_active": false, "kinetic_energy": "O 93%", "motion": "stretches Sb–O"}, {"frequency_cm-1": 794, "symmetry": "Bg", "relative_intensity": null, "raman_active": true, "kinetic_energy": "O 91%", "motion": "stretches Sb–O"}, {"frequency_cm-1": 796, "symmetry": "Au (∥ b)", "relative_intensity": 10, "raman_active": false, "kinetic_energy": "O 87%", "motion": "stretches Sb–O"}, {"frequency_cm-1": 883, "symmetry": "Au (∥ b)", "relative_intensity": 0, "raman_active": false, "kinetic_energy": "O 85%", "motion": "stretches B–O symmetrically"}, {"frequency_cm-1": 884, "symmetry": "Ag", "relative_intensity": null, "raman_active": true, "kinetic_energy": "O 85%", "motion": "stretches B–O symmetrically"}, {"frequency_cm-1": 885, "symmetry": "Bu (⊥ b)", "relative_intensity": 1, "raman_active": false, "kinetic_energy": "O 87%", "motion": "stretches B–O symmetrically"}, {"frequency_cm-1": 888, "symmetry": "Bg", "relative_intensity": null, "raman_active": true, "kinetic_energy": "O 86%", "motion": "stretches B–O symmetrically"}, {"frequency_cm-1": 1029, "symmetry": "Bg", "relative_intensity": null, "raman_active": true, "kinetic_energy": "O 95%", "motion": "stretches B–O symmetrically"}, {"frequency_cm-1": 1036, "symmetry": "Ag", "relative_intensity": null, "raman_active": true, "kinetic_energy": "O 96%", "motion": "stretches B–O symmetrically"}, {"frequency_cm-1": 1040, "symmetry": "Bu (⊥ b)", "relative_intensity": 2, "raman_active": false, "kinetic_energy": "O 96%", "motion": "stretches B–O"}, {"frequency_cm-1": 1046, "symmetry": "Au (∥ b)", "relative_intensity": 3, "raman_active": false, "kinetic_energy": "O 97%", "motion": "stretches B–O"}, {"frequency_cm-1": 1215, "symmetry": "Bu (⊥ b)", "relative_intensity": 63, "raman_active": false, "kinetic_energy": "B 61%, O 39%", "motion": "stretches B–O"}, {"frequency_cm-1": 1218, "symmetry": "Bg", "relative_intensity": null, "raman_active": true, "kinetic_energy": "B 59%, O 41%", "motion": "stretches B–O antisymmetrically"}, {"frequency_cm-1": 1229, "symmetry": "Ag", "relative_intensity": null, "raman_active": true, "kinetic_energy": "B 59%, O 41%", "motion": "stretches B–O antisymmetrically"}, {"frequency_cm-1": 1235, "symmetry": "Au (∥ b)", "relative_intensity": 77, "raman_active": false, "kinetic_energy": "B 59%, O 41%", "motion": "stretches B–O"}, {"frequency_cm-1": 1290, "symmetry": "Bg", "relative_intensity": null, "raman_active": true, "kinetic_energy": "B 74%, O 26%", "motion": "stretches B–O antisymmetrically"}, {"frequency_cm-1": 1302, "symmetry": "Bu (⊥ b)", "relative_intensity": 39, "raman_active": false, "kinetic_energy": "B 72%, O 28%", "motion": "stretches B–O"}, {"frequency_cm-1": 1317, "symmetry": "Ag", "relative_intensity": null, "raman_active": true, "kinetic_energy": "B 74%, O 26%", "motion": "stretches B–O antisymmetrically"}, {"frequency_cm-1": 1319, "symmetry": "Au (∥ b)", "relative_intensity": 51, "raman_active": false, "kinetic_energy": "B 73%, O 27%", "motion": "stretches B–O"}, {"frequency_cm-1": 1327, "symmetry": "Bu (⊥ b)", "relative_intensity": 20, "raman_active": false, "kinetic_energy": "B 74%, O 26%", "motion": "stretches B–O"}, {"frequency_cm-1": 1339, "symmetry": "Bg", "relative_intensity": null, "raman_active": true, "kinetic_energy": "B 73%, O 27%", "motion": "stretches B–O symmetrically"}, {"frequency_cm-1": 1347, "symmetry": "Au (∥ b)", "relative_intensity": 23, "raman_active": false, "kinetic_energy": "B 73%, O 27%", "motion": "stretches B–O"}, {"frequency_cm-1": 1355, "symmetry": "Bu (⊥ b)", "relative_intensity": 100, "raman_active": false, "kinetic_energy": "B 75%, O 25%", "motion": "stretches B–O antisymmetrically"}, {"frequency_cm-1": 1358, "symmetry": "Ag", "relative_intensity": null, "raman_active": true, "kinetic_energy": "B 71%, O 29%", "motion": "stretches B–O symmetrically"}, {"frequency_cm-1": 1383, "symmetry": "Bg", "relative_intensity": null, "raman_active": true, "kinetic_energy": "B 72%, O 28%", "motion": "stretches B–O antisymmetrically"}, {"frequency_cm-1": 1388, "symmetry": "Ag", "relative_intensity": null, "raman_active": true, "kinetic_energy": "B 71%, O 29%", "motion": "stretches B–O antisymmetrically"}, {"frequency_cm-1": 1404, "symmetry": "Au (∥ b)", "relative_intensity": 31, "raman_active": false, "kinetic_energy": "B 72%, O 27%", "motion": "stretches B–O antisymmetrically"}]}, "ground_state": {"method": "r²SCAN", "program": "dft", "energy_above_hull_meV_per_atom": 0, "magnetic_order": "none"}, "notes_on_the_results": {"notes": ["The Born charges, as means over directions and each element's atoms, are 2.80 for Ba, 4.85 for Sb, 2.24 for B and −1.79 for O. A line's dipole needn't follow from the mean Born charges, since their principal values run from 0.85 to 3.38 for B and from −3.09 to −0.82 for O."]}, "run_times": {"this_property": ["r²SCAN DFPT Γ-point phonons, permittivity and Born charges with their ground state (38 atoms, 24 k-points, further k-points of its own for the field's response): 1.9 min on 16 vCPUs (AMD EPYC)."]}}